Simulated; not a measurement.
{"material": "amorphous SiO₂/largely crystalline HfO₂ with an oxide layer of 75% Ho and 25% Gd", "family": "dipole layers between amorphous silica and largely crystalline hafnia", "design": {"dopant": "Ho", "codopant": "Gd", "share": 25}, "added_cations_1e14_per_cm2": {"Gd": 1.81, "Ho": 5.44}, "method": "Learned potentials made this structure. NEP89 quenched the two films, and PET-MAD relaxed them, and then, with every mass set to 25 u, melted the middle of the stack at 5000 K, held it at 3200 K for 4.5 ps, cooled it to 1400 K in 9 ps and then to 100 K, and relaxed it. r²SCAN in VASP at 420 eV (PAW, Γ point, dipole correction) then relaxed it for up to 12 steps, towards 0.12 eV/Å. Atoms tagged 0 stayed where the potentials put them, and those tagged 2 moved as one body. A threshold shift is the vacuum step of a blank, which is the same stack with a layer of HfO₂, less this stack's. The learned potential is poor for open 4f shells, so it melted Y in place of Gd, and only the DFT relaxation tells the two apart. There Gd is trivalent, with its 4f electrons held in the core, so their levels are left out of the gap. The learned potential is poor for open 4f shells, so it melted Y in place of Ho, and only the DFT relaxation tells the two apart. There Ho is trivalent, with its 4f electrons held in the core, so their levels are left out of the gap. Our DFT code has no PAW file of Eu, Gd or Yb with 4f in the core, so VASP calculated these cells. The undoped ones are our DFT code's.", "check_against_measurements": "This method missed its check: for six elements, differences between mean shifts were 0.32 V off, where 0.25 was allowed and predicting no change gives 0.44. That supports a large change's direction, and not its size. The other quantities are unchecked. Measured with Gd alone, in other stacks: about −0.35 V from a cap of unknown dose, though +0.11 V without the gate's silicon overlayer (Caraveo-Frescas et al., Applied Physics Letters, 2012). No measured shift was compared for Ho.", "limits": "There is no silicon channel, gate metal or fixed charge, and the layer was put at the interface by hand. The potentials have no explicit long-range electrostatics. PET-MAD's energies favour large dipoles more than r²SCAN's do, so it probably exaggerates differences between layers. The slab's free faces can set its gap. The melt's height is fixed by an assumed volume for each oxide, which the added thickness mostly repeats.", "note": "This is one small glass. Its step scatters from glass to glass by 0.6 to 1.2 V, depending on the layer, so only the mean of many is a prediction. A state's shares are of its weight inside VASP's PAW spheres, and another division would give other shares.", "caution": "Some of these results are doubtful; see the notes after them.", "zero_of_the_shifts": "The blank only adds HfO₂ to HfO₂, which should shift nothing, yet its vacuum step lies 0.26 ± 0.05 V from that of the stack with no layer, for an unknown cause. So the zero of these shifts is unsure by about that much, and those from the blank were mostly more negative than the measured ones. This layer's mean shift is negative from the blank and positive from the stack with no layer, so the calculation doesn't show which way it moves a threshold.", "threshold_shift_of_all_cells_V": {"mean": -0.245, "standard_error": 0.076, "cells": 127, "mean_from_the_stack_with_no_layer": 0.015}, "r2SCAN": {"vacuum_step_hafnia_less_silica_eV": -0.435, "slab_gap_eV": 4.151, "highest_filled_state_shares": {"O": 0.96, "Si": 0.01, "Hf": 0.0, "Gd": 0.0, "Ho": 0.03}, "lowest_empty_state_shares": {"O": 0.3, "Si": 0.1, "Hf": 0.28, "Gd": 0.03, "Ho": 0.28}, "threshold_shift_V": -0.019, "largest_force_left_eV_per_angstrom": 0.195, "dopants": {"Gd": {"effective_coordination_number": 6.0, "oxygen_bond_angstrom": 2.327, "share_of_its_oxygens_on_Si": 0.46, "share_of_its_oxygens_on_Hf": 0.69}, "Ho": {"effective_coordination_number": 5.02, "oxygen_bond_angstrom": 2.225, "share_of_its_oxygens_on_Si": 0.68, "share_of_its_oxygens_on_Hf": 0.36}}, "Si_O_Si_bridges": 38, "oxygens_on_one_Si": 20, "O_O_bonds": 0}, "structure_from_the_learned_potentials": {"cell_angstrom": [10.5, 10.5, 30.0], "elements": "O O Si Si Si O O O Si O O Si O O Si O Si O Si Si O O O O O Si O Si O O O O Si O Si Si O O Si O O O O Si O O O O O O Si O O Si O O O O O O Si O Si O Si Si O O O Si Si O O O O O O O Hf O O Hf O Hf O Hf Hf O Hf O Hf Hf O O Hf O O O Hf O O O O O O Hf O O Hf O O Hf O O Hf O Hf O Hf O Hf Hf Hf O Hf O Hf O O O Hf O O O O O O O O O Hf O O Hf Gd Ho O Ho O O Gd O O O Ho Ho O Ho O O O O O Ho", "tags": "11100011100110011011101000011110000000100010011110101111001111101011100022111121112122111221121122212221122111211111211112212211121212112211111211111111111111111111", "positions_angstrom": [[2.348, 10.143, 10.596], [10.303, 0.869, 10.246], [0.956, 8.084, 13.825], [5.177, 0.056, 7.182], [10.236, 8.836, 7.568], [8.065, 0.122, 8.881], [5.931, 7.664, 14.608], [3.539, 10.225, 13.162], [8.275, 5.668, 15.906], [1.141, 4.42, 7.961], [4.697, 5.555, 6.001], [1.275, 2.668, 12.356], [9.409, 4.538, 15.985], [2.021, 5.082, 5.597], [1.091, 3.98, 6.395], [1.989, 7.499, 12.712], [8.396, 0.312, 16.102], [6.965, 6.523, 7.145], [9.186, 10.109, 9.933], [4.712, 4.018, 9.567], [1.245, 6.167, 9.917], [5.476, 10.496, 8.745], [8.024, 6.914, 9.541], [4.266, 1.364, 6.783], [8.49, 2.088, 7.152], [3.159, 6.142, 6.127], [2.283, 10.496, 5.811], [5.563, 1.126, 9.906], [0.019, 3.62, 11.88], [1.916, 2.16, 10.909], [5.444, 4.35, 10.97], [9.384, 10.019, 6.772], [2.674, 8.983, 6.325], [4.204, 9.258, 6.902], [2.622, 1.268, 6.795], [8.585, 3.684, 6.808], [8.774, 4.814, 7.989], [2.877, 6.382, 7.714], [1.578, 0.901, 9.932], [6.706, 0.15, 6.576], [2.934, 7.616, 5.443], [1.292, 8.655, 7.156], [2.618, 7.035, 17.901], [8.154, 0.487, 7.303], [1.854, 2.555, 6.216], [8.457, 9.159, 11.014], [3.208, 4.544, 9.548], [6.88, 5.319, 16.733], [4.764, 2.412, 9.362], [9.471, 7.399, 7.375], [5.715, 4.036, 12.536], [7.084, 4.106, 6.218], [9.553, 6.747, 11.674], [9.994, 0.295, 13.495], [6.928, 1.561, 10.657], [7.914, 5.897, 14.338], [10.009, 3.853, 5.962], [5.543, 4.683, 8.365], [4.292, 8.435, 11.559], [1.989, 8.612, 15.01], [8.3, 7.482, 11.072], [7.202, 3.341, 12.677], [3.66, 9.897, 11.574], [2.164, 1.002, 8.355], [6.679, 6.625, 13.6], [2.068, 5.464, 8.778], [0.046, 9.304, 13.187], [4.822, 0.529, 11.221], [4.814, 2.847, 13.176], [8.352, 6.4, 8.007], [6.032, 5.204, 6.891], [10.206, 9.215, 9.148], [9.297, 3.378, 22.912], [1.791, 10.239, 22.294], [1.875, 1.562, 20.756], [9.973, 0.063, 18.914], [7.59, 7.569, 19.11], [4.601, 1.826, 20.955], [3.234, 8.639, 22.742], [10.442, 6.769, 18.723], [7.237, 2.958, 18.763], [3.613, 8.553, 18.916], [9.876, 8.722, 24.557], [5.688, 3.677, 21.424], [1.822, 1.644, 24.218], [3.003, 1.602, 22.556], [9.387, 8.538, 18.476], [5.032, 4.389, 19.362], [8.539, 1.589, 19.162], [4.051, 3.421, 22.708], [8.609, 1.46, 22.708], [0.39, 10.5, 20.694], [7.382, 7.053, 22.01], [6.733, 4.795, 23.453], [5.841, 0.123, 21.545], [4.049, 4.389, 16.789], [9.688, 7.072, 22.671], [7.135, 7.786, 24.483], [5.859, 6.659, 23.532], [4.912, 9.219, 17.206], [9.802, 10.214, 22.417], [1.427, 3.594, 22.419], [1.903, 8.69, 24.372], [9.748, 1.748, 20.958], [7.428, 0.321, 20.277], [0.548, 6.965, 24.132], [1.645, 6.854, 22.433], [4.583, 10.026, 20.004], [5.897, 3.654, 17.492], [5.684, 2.545, 15.801], [1.814, 5.07, 24.441], [5.328, 0.571, 16.463], [7.962, 9.632, 17.155], [3.638, 0.767, 15.601], [0.106, 3.293, 16.941], [10.131, 5.081, 21.044], [8.642, 5.282, 22.673], [4.978, 1.694, 18.067], [3.502, 1.334, 19.306], [0.223, 6.778, 14.392], [0.633, 6.772, 20.586], [2.946, 5.215, 22.733], [0.434, 3.427, 24.113], [2.631, 8.216, 20.67], [8.304, 8.582, 23.078], [9.818, 1.462, 24.4], [6.378, 6.455, 20.301], [2.166, 5.247, 20.403], [6.796, 2.164, 22.158], [7.302, 10.376, 23.076], [3.183, 5.108, 18.441], [9.838, 5.253, 24.453], [2.509, 3.141, 18.996], [5.319, 8.43, 22.295], [4.894, 5.682, 21.711], [10.212, 8.597, 20.443], [3.864, 6.806, 23.794], [4.23, 0.063, 22.98], [8.799, 1.623, 16.984], [7.338, 4.792, 20.859], [0.921, 3.499, 20.372], [5.008, 7.027, 18.885], [0.264, 8.862, 17.086], [0.61, 10.312, 24.006], [1.586, 10.415, 16.314], [3.895, 8.151, 13.656], [2.169, 3.604, 13.289], [3.443, 2.944, 15.085], [7.075, 7.256, 12.151], [7.026, 0.377, 15.155], [6.493, 7.7, 17.128], [5.536, 5.453, 13.318], [8.659, 0.888, 12.768], [9.722, 0.185, 15.119], [0.721, 6.789, 16.591], [8.72, 2.593, 11.339], [2.483, 10.319, 18.389], [0.832, 5.773, 11.958], [1.386, 2.121, 16.05], [0.681, 1.36, 13.165], [10.169, 3.015, 18.853], [1.396, 4.751, 17.265], [8.729, 7.063, 16.604], [6.299, 1.208, 13.048]]}, "structure_after_r2SCAN": {"cell_angstrom": [10.5, 10.5, 30.0], "elements": "O O Si Si Si O O O Si O O Si O O Si O Si O Si Si O O O O O Si O Si O O O O Si O Si Si O O Si O O O O Si O O O O O O Si O O Si O O O O O O Si O Si O Si Si O O O Si Si O O O O O O O Hf O O Hf O Hf O Hf Hf O Hf O Hf Hf O O Hf O O O Hf O O O O O O Hf O O Hf O O Hf O O Hf O Hf O Hf O Hf Hf Hf O Hf O Hf O O O Hf O O O O O O O O O Hf O O Hf Gd Ho O Ho O O Gd O O O Ho Ho O Ho O O O O O Ho", "tags": "11100011100110011011101000011110000000100010011110101111001111101011100022111121112122111221121122212221122111211111211112212211121212112211111211111111111111111111", "positions_angstrom": [[2.418, 10.292, 10.632], [10.354, 0.898, 10.2], [0.733, 8.4, 13.712], [5.177, 0.056, 7.182], [10.236, 8.836, 7.568], [8.065, 0.122, 8.881], [5.737, 7.958, 14.43], [3.667, 10.461, 13.156], [8.029, 6.164, 15.789], [1.141, 4.42, 7.961], [4.697, 5.555, 6.001], [1.173, 2.903, 12.194], [9.178, 5.066, 15.95], [2.021, 5.082, 5.597], [1.091, 3.98, 6.395], [1.809, 7.738, 12.68], [8.179, 0.808, 15.922], [6.965, 6.523, 7.145], [9.224, 10.169, 9.93], [4.676, 4.042, 9.548], [1.239, 6.232, 9.876], [5.476, 10.496, 8.745], [7.993, 6.94, 9.509], [4.266, 1.364, 6.783], [8.49, 2.088, 7.152], [3.159, 6.142, 6.127], [2.283, 10.496, 5.811], [5.564, 1.197, 9.83], [-0.088, 3.789, 11.65], [1.891, 2.301, 10.839], [5.435, 4.471, 10.901], [9.384, 10.019, 6.772], [2.674, 8.983, 6.325], [4.204, 9.258, 6.902], [2.622, 1.268, 6.795], [8.585, 3.684, 6.808], [8.774, 4.814, 7.989], [2.877, 6.382, 7.714], [1.578, 0.984, 9.929], [6.706, 0.15, 6.576], [2.934, 7.616, 5.443], [1.292, 8.655, 7.156], [2.316, 7.582, 17.774], [8.154, 0.487, 7.303], [1.854, 2.555, 6.216], [8.45, 9.228, 10.991], [3.18, 4.566, 9.558], [6.626, 5.841, 16.61], [4.64, 2.431, 9.36], [9.471, 7.399, 7.375], [5.566, 4.243, 12.496], [7.084, 4.106, 6.218], [9.448, 6.786, 11.65], [9.844, 0.636, 13.323], [6.903, 1.82, 10.46], [7.688, 6.195, 14.203], [10.009, 3.853, 5.962], [5.543, 4.683, 8.365], [4.18, 8.488, 11.671], [1.742, 9.016, 14.888], [8.234, 7.568, 11.02], [7.056, 3.571, 12.688], [3.719, 10.003, 11.584], [2.164, 1.002, 8.355], [6.454, 6.875, 13.441], [2.068, 5.464, 8.778], [-0.132, 9.63, 13.039], [4.966, 0.522, 11.178], [4.637, 3.042, 13.05], [8.352, 6.4, 8.007], [6.032, 5.204, 6.891], [10.206, 9.215, 9.148], [9.016, 3.933, 22.673], [1.511, 10.794, 22.054], [1.603, 2.117, 20.53], [9.678, 0.603, 18.725], [7.312, 8.126, 18.933], [4.326, 2.379, 20.744], [2.953, 9.194, 22.503], [10.083, 7.284, 18.546], [6.999, 3.482, 18.522], [3.347, 9.111, 18.719], [9.595, 9.277, 24.318], [5.425, 4.225, 21.243], [1.541, 2.199, 23.979], [2.722, 2.157, 22.316], [9.108, 9.087, 18.32], [4.792, 4.955, 19.165], [8.303, 2.136, 18.951], [3.77, 3.976, 22.469], [8.328, 2.014, 22.468], [0.125, 11.065, 20.477], [7.1, 7.608, 21.779], [6.452, 5.35, 23.214], [5.563, 0.688, 21.33], [3.79, 4.942, 16.59], [9.407, 7.627, 22.432], [6.854, 8.34, 24.244], [5.578, 7.214, 23.293], [4.598, 9.759, 16.966], [9.522, 10.769, 22.178], [1.146, 4.149, 22.18], [1.622, 9.245, 24.133], [9.477, 2.304, 20.743], [7.152, 0.903, 20.063], [0.268, 7.52, 23.893], [1.365, 7.409, 22.194], [4.318, 10.586, 19.779], [5.63, 4.191, 17.323], [5.455, 3.068, 15.65], [1.534, 5.624, 24.202], [5.083, 1.116, 16.286], [7.7, 10.174, 17.002], [3.401, 1.309, 15.439], [-0.09, 3.817, 16.777], [9.878, 5.626, 20.82], [8.361, 5.837, 22.434], [4.697, 2.24, 17.872], [3.231, 1.878, 19.106], [-0.022, 7.148, 14.346], [0.377, 7.309, 20.357], [2.665, 5.77, 22.494], [0.153, 3.982, 23.874], [2.403, 8.771, 20.471], [8.024, 9.137, 22.839], [9.537, 2.017, 24.161], [6.094, 6.983, 20.092], [1.904, 5.806, 20.189], [6.512, 2.718, 21.952], [7.021, 10.93, 22.837], [2.941, 5.655, 18.254], [9.558, 5.808, 24.214], [2.288, 3.7, 18.82], [5.038, 8.985, 22.056], [4.625, 6.239, 21.495], [10.023, 9.15, 20.23], [3.583, 7.36, 23.554], [3.949, 0.618, 22.741], [8.606, 2.132, 16.763], [7.069, 5.333, 20.65], [0.662, 4.06, 20.156], [4.73, 7.578, 18.675], [-0.01, 9.379, 16.945], [0.329, 10.867, 23.767], [1.318, 10.932, 16.119], [3.67, 8.416, 13.752], [2.004, 3.971, 13.074], [3.24, 3.424, 14.934], [6.921, 7.386, 11.978], [6.8, 0.853, 14.975], [6.229, 8.234, 16.943], [5.313, 5.678, 13.222], [8.557, 1.228, 12.53], [9.484, 0.598, 14.931], [0.431, 7.306, 16.502], [8.484, 3.018, 11.231], [2.198, 10.856, 18.215], [0.791, 5.946, 11.897], [1.207, 2.684, 15.865], [0.614, 1.642, 13.101], [9.944, 3.514, 18.658], [1.15, 5.291, 17.152], [8.449, 7.61, 16.39], [6.161, 1.442, 12.931]]}, "notes_on_the_results": {"known_limit": "Where our DFT code holds a lanthanide's 4f shell in the core, it uses pslibrary's PAW files with an added f projector. That projector was set by agreement with VASP, so a repeat in VASP isn't wholly independent. "}, "run_times": ["melt and quench of 2 cells with the learned potential PET-MAD, 64 runs (164 atoms): 2,476 to 5,236 s each on 4 vCPUs (AMD EPYC, Intel Xeon).", "r²SCAN relaxation in VASP, 128 runs (164 atoms): 1,748 to 6,874 s each on 16 vCPUs (AMD EPYC, Intel Xeon).", "HSE06 single point in VASP, 4 runs (164 atoms): 1,313 to 2,103 s each on 16 vCPUs (AMD EPYC, Intel Xeon)."]}